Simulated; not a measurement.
{"formula": "Ta2NiGe", "space_group": "P-1", "property": "Bader charges", "method": {"name": "r²SCAN, with Bader's analysis of the density", "program": "our DFT code", "known_error": "In our tests on over 100 crystals, our DFT code's and VASP's mean charges of an element differed by 0.01 e in the median, and by about 0.3 e at most, in perchlorates, where our DFT code's match a calculation with all the electrons."}, "notes": ["Sites are numbered by element in the order of the structure's list, and are given only where an element's atoms differ by 0.05 e or more.", "A Bader charge is not an oxidation state: in a salt it's usually smaller, and in an alloy it also counts how the atoms share the space.", "Our own script averages the atoms' charges, and gives any maximum of the density on a bond between two like atoms of a non-metal or metalloid to those atoms.", "Electrons between the atoms, as in an electride, count as an atom's unless the density has a maximum there.", "The values leave out spin–orbit coupling."], "values": {"mean_charges_e": {"Ta": 0.95, "Ni": -0.97, "Ge": -0.93}, "charges_of_unlike_sites_e": {"Ta1": 1.01, "Ta2": 0.9}, "mean_basin_volumes_Å3": {"Ta": 15.2, "Ni": 13.4, "Ge": 16.8}}, "structure": {"cell": {"a": 5.024, "b": 5.076, "c": 5.093, "alpha": 105.03, "beta": 104.15, "gamma": 90.8}, "sites": [["Ta", "2i", 0.152, 0.2693, 0.1136], ["Ta", "2i", 0.2489, 0.8611, 0.5161], ["Ni", "2i", 0.379, 0.8055, 0.0409], ["Ge", "2i", 0.2806, 0.3988, 0.6728]], "relaxed_in": "r²SCAN", "starting_structure": "a calculated one from the Alexandria database"}, "ground_state": {"method": "r²SCAN", "program": "our DFT code", "energy_above_hull_meV_per_atom": 65, "magnetic_order": "none"}, "run_times": {"this_property": ["Our DFT code, r²SCAN single point with Bader charges (8 atoms, 770 k-points): 28 s on 16 vCPUs (AMD EPYC)."]}}